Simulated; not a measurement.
{"series": "surface segregation, as the crystal changes (dopant: Pb; face: (110); cover: Cl)", "what_changes": "the crystal", "about": "These values are gathered from the members' own records, and the series may have further members that aren't given here. A pair of members is compared in the methods that have both. The methods disagree on it if two put it in opposite orders, each by more than any stated margin, and it's otherwise too close to tell if one is within that margin. Signs are counted likewise. A percentage is null where the mean size is within the margin. Agreement between methods doesn't show that they're right.", "quantities": [{"quantity": "the segregation energy from a deep layer to the lowest site in the outermost layer of the atoms that it replaces, with any cover left in place, in eV", "methods_and_checks": ["Plane-wave PAW DFT on slabs in the DFT code, with no zero-point terms. The structures were relaxed with r²SCAN+rVV10, and any other method is a single point on those. This sort of step missed our check against measurements. Against 6 measured segregation enthalpies on Si(001) and Ge(001), r²SCAN+rVV10 was off by 0.29 eV on average (53% of their mean size), and too low in 4. On the same structures the error was 0.30 eV (53%) in HSE06-D3(BJ), 0.26 eV (47%) in rev-vdW-DF2, 0.28 eV (51%) in RPBE. Of 9 differences over 0.3 eV between those cases, r²SCAN+rVV10 had the right sign in 8, and was off by 0.39 eV (72%) on average. The references are all one laboratory's, from growth that may not have reached equilibrium, and no compound was checked. RPBE has no dispersion term, so can put a state that dispersion binds, as it does a large adsorbed molecule, far too high. The methods' agreement is therefore also counted without it. "], "members": [{"member": "Ge", "r²SCAN+rVV10": -0.01, "HSE06-D3(BJ)": 0.15, "rev-vdW-DF2": -0.12, "RPBE": -0.14}, {"member": "Si", "r²SCAN+rVV10": 0.28, "HSE06-D3(BJ)": 0.42, "rev-vdW-DF2": 0.2, "RPBE": 0.17, "ωB97M-V": 0.44}], "agreement": {"margin": 0.03, "all methods but RPBE": {"on_each_member's_sign": {"agree": 1, "disagree": 1}, "on_each_pair's_order": {"agree": 1, "disagree": 0}}, "all methods": {"on_each_member's_sign": {"agree": 1, "disagree": 1}, "on_each_pair's_order": {"agree": 1, "disagree": 0}}, "HSE06-D3(BJ) against r²SCAN+rVV10": {"on_each_member's_sign": {"agree": 1, "disagree": 0, "too_close_to_tell": 1}, "on_each_pair's_order": {"agree": 1, "disagree": 0}, "mean_difference": 0.15, "mean_absolute_difference_as_percent_of_the_mean_size": 103.4, "mean_absolute_difference_in_changes_between_members_as_percent_of_their_mean_size": 6.9}, "rev-vdW-DF2 against r²SCAN+rVV10": {"on_each_member's_sign": {"agree": 1, "disagree": 0, "too_close_to_tell": 1}, "on_each_pair's_order": {"agree": 1, "disagree": 0}, "mean_difference": -0.095, "mean_absolute_difference_as_percent_of_the_mean_size": 65.5, "mean_absolute_difference_in_changes_between_members_as_percent_of_their_mean_size": 10.3}, "RPBE against r²SCAN+rVV10": {"on_each_member's_sign": {"agree": 1, "disagree": 0, "too_close_to_tell": 1}, "on_each_pair's_order": {"agree": 1, "disagree": 0}, "mean_difference": -0.12, "mean_absolute_difference_as_percent_of_the_mean_size": 82.8, "mean_absolute_difference_in_changes_between_members_as_percent_of_their_mean_size": 6.9}}}, {"quantity": "the segregation energy from a deep layer to the lowest site in the second outermost layer of the atoms that it replaces, with any cover left in place, in eV", "methods_and_checks": ["Plane-wave PAW DFT on slabs in the DFT code, with no zero-point terms. The structures were relaxed with r²SCAN+rVV10, and any other method is a single point on those. This sort of step missed our check against measurements. Against 6 measured segregation enthalpies on Si(001) and Ge(001), r²SCAN+rVV10 was off by 0.29 eV on average (53% of their mean size), and too low in 4. On the same structures the error was 0.30 eV (53%) in HSE06-D3(BJ), 0.26 eV (47%) in rev-vdW-DF2, 0.28 eV (51%) in RPBE. Of 9 differences over 0.3 eV between those cases, r²SCAN+rVV10 had the right sign in 8, and was off by 0.39 eV (72%) on average. The references are all one laboratory's, from growth that may not have reached equilibrium, and no compound was checked. RPBE has no dispersion term, so can put a state that dispersion binds, as it does a large adsorbed molecule, far too high. The methods' agreement is therefore also counted without it. "], "members": [{"member": "Ge", "r²SCAN+rVV10": -0.14, "HSE06-D3(BJ)": -0.06, "rev-vdW-DF2": -0.22, "RPBE": -0.19, "ωB97M-V": -0.08}, {"member": "Si", "r²SCAN+rVV10": -0.1, "HSE06-D3(BJ)": -0.02, "rev-vdW-DF2": -0.14, "RPBE": -0.1, "ωB97M-V": -0.09}], "agreement": {"margin": 0.03, "all methods but RPBE": {"on_each_member's_sign": {"agree": 1, "disagree": 0, "too_close_to_tell": 1}, "on_each_pair's_order": {"agree": 0, "disagree": 0, "too_close_to_tell": 1}}, "all methods": {"on_each_member's_sign": {"agree": 1, "disagree": 0, "too_close_to_tell": 1}, "on_each_pair's_order": {"agree": 0, "disagree": 0, "too_close_to_tell": 1}}, "HSE06-D3(BJ) against r²SCAN+rVV10": {"on_each_member's_sign": {"agree": 1, "disagree": 0, "too_close_to_tell": 1}, "on_each_pair's_order": {"agree": 1, "disagree": 0}, "mean_difference": 0.08, "mean_absolute_difference_as_percent_of_the_mean_size": 66.7, "mean_absolute_difference_in_changes_between_members_as_percent_of_their_mean_size": 0.0}, "rev-vdW-DF2 against r²SCAN+rVV10": {"on_each_member's_sign": {"agree": 2, "disagree": 0}, "on_each_pair's_order": {"agree": 1, "disagree": 0}, "mean_difference": -0.06, "mean_absolute_difference_as_percent_of_the_mean_size": 50.0, "mean_absolute_difference_in_changes_between_members_as_percent_of_their_mean_size": 100.0}, "ωB97M-V against r²SCAN+rVV10": {"on_each_member's_sign": {"agree": 2, "disagree": 0}, "on_each_pair's_order": {"agree": 0, "disagree": 0, "too_close_to_tell": 1}, "mean_difference": 0.035, "mean_absolute_difference_as_percent_of_the_mean_size": 29.2, "mean_absolute_difference_in_changes_between_members_as_percent_of_their_mean_size": 125.0}, "RPBE against r²SCAN+rVV10": {"on_each_member's_sign": {"agree": 2, "disagree": 0}, "on_each_pair's_order": {"agree": 1, "disagree": 0}, "mean_difference": -0.025, "mean_absolute_difference_as_percent_of_the_mean_size": 20.8, "mean_absolute_difference_in_changes_between_members_as_percent_of_their_mean_size": 125.0}}}]}